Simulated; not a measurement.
{"formula": "Ba(N3)2", "space_group": "P2_1/m", "property": "point defect", "of": {"defect": "Si on N's site", "site": ["N", "2e", 0.3506, 0.25, 0.8923]}, "method": {"name": "HSE06 supercell at one k-point, with the atoms held where r²SCAN left them after a search in PBEsol, and corrected for its size", "program": "VASP 6.6.1, with our DFT code for the band gap and the permittivities, and pydefect 0.10.1 for the correction"}, "notes": ["Only the nearest neighbours are listed, so longer bonds may be left out.", "The remaining notes are on the crystal's structure and ground state.", "r²SCAN makes azides too stable beside N₂. So an azide can seem stable though the real one would release energy by giving off N₂.", "The gap in r²SCAN is typically 20 to 30% too narrow, by our tests."], "caution": "Some of these results are doubtful; see the notes after them.", "values": {"host_band_gap_eV": 5.09, "stable_charges": [3, 2, 1, 0, -1], "transition_levels": [{"charges": "+3/+2", "above_valence_band_eV": 1.29, "below_conduction_band_eV": 3.8}, {"charges": "+2/+1", "above_valence_band_eV": 1.96, "below_conduction_band_eV": 3.13}, {"charges": "+1/0", "above_valence_band_eV": 2.02, "below_conduction_band_eV": 3.08}, {"charges": "0/-1", "above_valence_band_eV": 2.43, "below_conduction_band_eV": 2.66}]}, "structure": {"cell": {"a": 5.451, "b": 4.389, "c": 9.632, "beta": 99.26}, "sites": [["Ba", "2e", 0.1723, 0.25, 0.2174], ["N", "2e", 0.1384, 0.25, 0.9033], ["N", "2e", 0.3506, 0.25, 0.8923], ["N", "2e", 0.5613, 0.25, 0.8838], ["N", "2e", 0.709, 0.25, 0.3342], ["N", "2e", 0.7423, 0.25, 0.4576], ["N", "2e", 0.7752, 0.25, 0.5813]], "relaxed_in": "r²SCAN", "starting_structure": "a measured one from the Crystallography Open Database"}, "ground_state": {"method": "r²SCAN", "program": "our DFT code", "energy_above_hull_meV_per_atom": 65, "magnetic_order": "none"}, "notes_on_the_results": {"notes": ["Charges from +3 to −1 were calculated, in a supercell of 56 atoms whose images lie 10.3 Å apart. There, at one mean-value k-point, away from Γ, VASP relaxed 20 defect structures with PBEsol, and then, with r²SCAN, the best at each charge that the defect held. A relaxation stops, often at its first step in the second functional, once it is predicted to gain under 4 meV more in the first or 8 meV in the second, and that gain is counted. One that runs out of steps may have up to 50 meV left. The size correction (after Kumagai and Oba) uses a static permittivity of 5.3 to 8.1 by axis. Of three sites it is on the one that is lowest at a charge of −1, by 1.44 and 1.63 eV in PBEsol. Its other charges were started only there, and on another site its levels may differ. Of the six sites that N has, only three were calculated.", "VASP then ran HSE06 on five of the defect's structures and on the perfect cell, with the atoms held. Those are the states that were stable in r²SCAN or might become so, and the hybrid hasn't tested any other charge. The valence-band top is the perfect cell's highest level, moved by r²SCAN's step from its k-point to the true top, and the gap of 5.1 eV is HSE06's by our DFT code.", "As the Fermi level rises through the gap, the defect's charge goes from +3 to +2, then +1, then 0, then −1. (+3/+2) lies 1.29 eV above the valence-band top and 3.80 eV below the conduction-band bottom. (+2/+1) lies 1.96 eV above the valence-band top and 3.13 eV below the conduction-band bottom. (+1/0) lies 2.02 eV above the valence-band top and 3.08 eV below the conduction-band bottom. (0/−1) lies 2.43 eV above the valence-band top and 2.66 eV below the conduction-band bottom.", "Counting from the valence-band top, the study from r²SCAN's energies, in the same gap, has (+3/+2) at 1.19 eV; (+2/0) at 1.65 eV; (0/−1) at 2.40 eV.", "At a charge of −1, it has 2 N at 1.60 Å, where N had 2 N at 1.17 Å, and lies 0.5 Å off the site. At a charge of 0, with one unpaired electron and 65% of the atoms' spin on one N, it has 4 N at 1.62 to 1.90 Å, where N had 2 N at 1.17 Å, and lies 0.9 Å off the site, and 2 N atoms have moved 0.7 Å towards the defect's site. At a charge of +1, it has 4 N at 1.66 to 1.81 Å, where N had 2 N at 1.17 Å, and lies 1.0 Å off the site, and 2 N atoms have moved 1.7 to 1.9 Å towards the defect's site. At a charge of +2, with one unpaired electron and 89% of the atoms' spin on five N, it has 4 N at 1.70 to 1.81 Å, where N had 2 N at 1.17 Å, and lies 1.6 Å off the site, and 2 N atoms have moved 2.2 to 2.3 Å towards the defect's site. At a charge of +3, it has 5 N at 1.73 to 1.95 Å, where N had 2 N at 1.17 Å, and lies 1.7 Å off the site, and 2 N atoms have moved 2.2 to 2.4 Å towards the defect's site.", "At a charge of +3, HSE06 leaves a force of 0.9 eV/Å, net of any in the perfect cell, on an atom, so that state might gain up to some tenths of an eV by relaxing.", "The charge +1 is stable by only 0.03 eV, which is within this method's error, so it may not be stable at all. HSE06 often makes so wide a gap too narrow, by a few tenths of an eV or, in the widest, by over 2 eV, so levels may lie further from one edge or both than is given, and one just inside the true gap may be missed."], "on_the_method": {"known_error": "Only two deep acceptors' levels were checked, which were 0.06 and 0.13 eV deeper than measured."}}, "run_times": {"this_property": ["Our DFT code, r²SCAN single point (14 atoms, 48 k-points): 8 s on 4 vCPUs (AMD EPYC).", "Our DFT code, HSE06 single point with band energies (14 atoms, 24 k-points, bands at 1 k-point): 43 s on 16 vCPUs (AMD EPYC).", "Our DFT code, r²SCAN single point with band energies (14 atoms, 105 k-points, bands at 4 k-points): 11 s on 4 vCPUs (AMD EPYC).", "Our DFT code, r²SCAN DFPT Γ-point phonons, permittivity and Born charges with their ground state (14 atoms, 48 k-points, further k-points of its own for the field's response): 17 s on 16 vCPUs (AMD EPYC).", "pydefect, finite-size charge corrections, 26 runs: 2 to 3 s each on 4 vCPUs (AMD EPYC), summing to 68 s.", "Its runs, timed or not, include those on the perfect crystal, and the semilocal search for the defect's structures."]}}